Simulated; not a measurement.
{"formula": "VW2Cr", "space_group": "P4/mmm", "property": "relaxed structure and formation energy", "method": {"name": "r²SCAN", "program": "dft", "known_error": "On alloys and other crystals with few anions or none in our tests, it missed measured formation enthalpies by 0.05 eV per atom and volumes by 1.5% on average. Its competing phases and elements may have used any of our builds. Put on one zero, their energies agreed within 0.13 meV per atom in nine of ten, but about one magnetic run in fifty ended in another state."}, "notes": ["A learned potential took the relaxation's first steps, and DFT finished it. No distortion of lower symmetry was looked for, except any that an order of spins or orbitals brings, so the crystal may be unstable against one.", "The values with spin–orbit coupling rest on a further run, with no atom moved. All the others leave it out.", "The hull is built from a list of measured and predicted phases of these elements, in the same method. Most of those were relaxed by a learned potential and then loosely by DFT, which in a few left the potential's cell as it was.", "In our tests the cohesive energies of 22 transition metals missed by 0.4 eV per atom on average, and a compound carries its elements' errors in proportion.", "The states at the Fermi level are averaged over about 0.1 eV.", "The formation energy is relative to bcc V, bcc W and antiferromagnetic bcc Cr.", "Our list of phases has no other structure of this formula, so none was compared.", "r²SCAN puts the magnetic metals Cr, Fe and Co too low in energy beside many of their compounds, so one that has been made can seem unstable, most of all where that element is among its competing phases. In our tests, the formation energies of CoSb, Co₂P, Zr₂Co, HfCo₂, FeGe, FeSi and Cr₃Si lay about 0.1 to 0.2 eV per atom above measured ones, but those of Pt's alloys with Cr or Fe (CrPt₃, FePt, FePt₃ and Fe₃Pt) lay about as far below."], "structure": {"cell": {"a": 4.295, "c": 3.039}, "sites": [["V", "1a", 0, 0, 0], ["W", "2e", 0, 0.5, 0.5], ["Cr", "1c", 0.5, 0.5, 0]], "relaxed_in": "r²SCAN", "before_relaxation": {"source": "a calculated one from the Alexandria database", "space_group": "P4/mmm", "cell": {"a": 4.325, "c": 3.051}, "sites": [["V", "1a", 0, 0, 0], ["W", "2e", 0, 0.5, 0.5], ["Cr", "1c", 0.5, 0.5, 0]]}}, "values": {"formation_energy_eV_per_atom": 0.014, "energy_above_hull_meV_per_atom": 86, "cohesive_energy_eV_per_atom": 6.01, "band_gap_eV": 0.0, "states_at_fermi_level_per_eV_per_atom": 0.39, "unenhanced_sommerfeld_coefficient_mJ_per_K2_per_mol_of_atoms": 0.91, "density_g_per_cm3": 13.94, "volume_Å3_per_atom": 14.01, "magnetic_order": "none", "formation_energy_with_spin_orbit_eV_per_atom": 0.023, "band_gap_with_spin_orbit_eV": 0.0, "states_at_fermi_level_with_spin_orbit_per_eV_per_atom": 0.43, "dimensions_of_bonding": 3, "is_polar": false, "nearest_neighbours_Å": {"V–W": 2.63, "W–Cr": 2.63}, "neighbours": {"V": "8 W at 2.63 Å, 4 Cr at 3.04 Å and 2 V at 3.04 Å", "W": "4 V at 2.63 Å, 4 Cr at 2.63 Å and 6 W at 3.04 Å", "Cr": "8 W at 2.63 Å, 4 V at 3.04 Å and 2 Cr at 3.04 Å"}, "lowest_mixture_of_other_formulas": [{"formula": "VW2", "space_group": "I4/mmm", "share_of_atoms": 0.75, "formation_energy_eV_per_atom": -0.096, "structure_is_from": "OQMD"}, {"formula": "Cr", "share_of_atoms": 0.25}], "energy_above_that_mixture_meV_per_atom": 86}, "notes_on_the_results": {"notes": ["No lower state came from starting with parallel or opposed spins."]}, "run_times": {"relaxation_and_ground_state": ["The learned potential PET-OMat, first guess at the structure, which DFT may not use (4 atoms): 12 s on 4 vCPUs (AMD EPYC).", "r²SCAN single point, 16 runs: from 7 s (4 atoms, 512 k-points, spin-polarised, light settings) to 70 s (16 atoms, 128 k-points, spin-polarised, light settings) on 4 vCPUs (Intel Xeon), summing to 6.1 min.", "r²SCAN relaxation (4 atoms, 648 k-points, 4 steps): 12 s on 4 vCPUs (Intel Xeon).", "r²SCAN relaxation (4 atoms, 3,630 k-points, 4 steps): 10 s on 16 vCPUs (Intel Xeon).", "r²SCAN single point, 2 runs (8 atoms, 256 k-points, spin-polarised, light settings): 66 s to 1.7 min each on 4 vCPUs (Intel Xeon).", "r²SCAN single point with band energies (4 atoms, 784 k-points, bands at 344 k-points): 11 s on 4 vCPUs (Intel Xeon).", "r²SCAN single point with density of states (4 atoms, 2,662 k-points): 14 s on 4 vCPUs (Intel Xeon).", "r²SCAN+SOC single point with density of states (4 atoms, 2,662 k-points): 16 s on 16 vCPUs (Intel Xeon).", "Together these used 46 vCPU-minutes."]}}